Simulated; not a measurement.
{"formula": "Ca2ScRh5Si2", "space_group": "P4/mbm", "property": "electric field gradients and quadrupole couplings", "method": {"name": "r²SCAN", "program": "dft", "known_error": "In our tests on 74 crystals, 83 quadrupole couplings of various elements lay typically 10% from the measured ones, and within 25% four times in five, though small ones can be far off."}, "notes": ["The gradients are for atoms at rest. Vzz is the tensor's principal value of largest size. A coupling is the size of eQVzz/h, for the isotope's tabulated quadrupole moment Q (Stone, IAEA, INDC(NDS)-0833, 2021). A site's number counts its element's sites in the structure's order."], "caution": "Some of these results are doubtful; see the notes after them.", "structure": {"cell": {"a": 10.07, "c": 3.269}, "sites": [["Ca", "4g", 0.1737, 0.6737, 0], ["Sc", "2a", 0, 0, 0], ["Rh", "2c", 0, 0.5, 0.5], ["Rh", "8j", 0.069, 0.2158, 0.5], ["Si", "4g", 0.375, 0.875, 0]], "relaxed_in": "r²SCAN", "starting_structure": "a calculated one from the Alexandria database"}, "values": {"sites": {"Ca": {"Vzz_1e21_V_per_m2": 3.05, "asymmetry": 0.5, "isotope": "43Ca", "quadrupole_coupling_size_MHz": 3.01, "highest_NQR_line_MHz": 0.629}, "Sc": {"Vzz_1e21_V_per_m2": -0.37, "asymmetry": 0.0, "Vzz_axis": "along c", "isotope": "45Sc", "quadrupole_coupling_size_MHz": 1.99, "highest_NQR_line_MHz": 0.427}, "Rh1": {"Vzz_1e21_V_per_m2": -5.44, "asymmetry": 0.08}, "Rh2": {"Vzz_1e21_V_per_m2": -3.44, "asymmetry": 0.33}, "Si": {"Vzz_1e21_V_per_m2": 0.79, "asymmetry": 0.78}}}, "ground_state": {"method": "r²SCAN", "program": "dft", "energy_above_hull_meV_per_atom": 23, "magnetic_order": "none"}, "notes_on_the_results": {"notes": ["At Sc, a coarser mesh of k-points changes the gradient by 8%.", "At Ca, Rh1, Rh2 and Si, a coarser mesh of k-points may change the gradient by up to a quarter, or by 0.04 × 10²¹ V/m² where it is small."]}, "run_times": {"this_property": ["r²SCAN single point with electric field gradients, 2 runs (20 atoms): 12 s (256 k-points) and 18 s (600 k-points) on 16 vCPUs (AMD EPYC)."]}}